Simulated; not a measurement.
{"formula": "UCo", "space_group": "I2_13", "property": "relaxed structure and formation energy", "method": {"name": "r²SCAN", "program": "dft", "known_error": "On compounds of Pa to Cm in our tests, with or without rVV10, it missed over 50 measured formation enthalpies by 0.07 to 0.08 eV per atom and 147 volumes by 2.2% on average."}, "notes": ["A learned potential took the relaxation's first steps, and DFT finished it. No distortion of lower symmetry was looked for, except any that an order of spins or orbitals brings, so the crystal may be unstable against one.", "The values with spin–orbit coupling rest on a further run, with no atom moved. All the others leave it out. With Pa to Cm we haven't tested the coupling's effect on the formation energy against measurement, and it can differ much between functionals and between programs.", "The hull is built from a list of measured and predicted phases of these elements, in the same method. Most of those were relaxed by a learned potential and then loosely by DFT, which in a few left the potential's cell as it was.", "In our tests the cohesive energies of 22 transition metals missed by 0.4 eV per atom on average, and a compound carries its elements' errors in proportion.", "In our tests the cohesive energies of Th to Cm missed by up to 1 eV per atom.", "r²SCAN puts the magnetic metals Cr, Fe and Co too low in energy beside many of their compounds, so one that has been made can seem unstable, most of all where that element is among its competing phases. In our tests, the formation energies of CoSb, Co₂P, Zr₂Co, HfCo₂, FeGe, FeSi and Cr₃Si lay about 0.1 to 0.2 eV per atom above measured ones, but those of Pt's alloys with Cr or Fe (CrPt₃, FePt, FePt₃ and Fe₃Pt) lay about as far below.", "Uranium has no stable isotope, so this crystal is radioactive."], "caution": "Some of these results are doubtful; see the notes after them.", "values": {"formation_energy_eV_per_atom": -0.128, "energy_above_hull_meV_per_atom": 0, "cohesive_energy_eV_per_atom": 5.22, "band_gap_eV": 0.0, "states_at_fermi_level_per_eV_per_atom": 0.84, "unenhanced_sommerfeld_coefficient_mJ_per_K2_per_mol_of_atoms": 1.97, "density_g_per_cm3": 16.09, "volume_Å3_per_atom": 15.32, "magnetic_order": "none", "formation_energy_with_spin_orbit_eV_per_atom": -0.173, "band_gap_with_spin_orbit_eV": 0.0, "states_at_fermi_level_with_spin_orbit_per_eV_per_atom": 1.24, "dimensions_of_bonding": 3, "is_polar": false, "nearest_neighbours_Å": {"U–Co": 2.58}, "neighbours": {"U": "8 Co at 2.58 to 2.85 Å and 3 U at 2.73 Å", "Co": "8 U at 2.58 to 2.85 Å and 3 Co at 2.61 Å"}, "lowest_mixture_of_other_formulas": [{"formula": "UCo2", "space_group": "Fd-3m", "share_of_atoms": 0.75, "formation_energy_eV_per_atom": -0.083, "structure_is_from": "the Materials Project"}, {"formula": "U", "share_of_atoms": 0.25}], "energy_above_that_mixture_meV_per_atom": -66}, "measured": ["Measured at an unlisted temperature: a = 6.356 Å (Baenziger et al., Acta Crystallographica 3, 34, 1950; COD 2310270). The relaxed volume is 4.5% smaller. In the measured cell, the relaxed fractional coordinates put every atom within 0.04 Å of its measured place.", "Measurements find no magnetic order, from the magnetic susceptibility (quoted by Soudé et al., Journal of Alloys and Compounds, 2011).", "The measured superconducting critical temperature is 1.7 K (Chandrasekhar and Hulm, Journal of Physics and Chemistry of Solids, 1958).", "Measured: density 15.37 g/cm³ (body-centered cubic).", "Measured: volume 16.05 Å³/atom (diffraction)."], "structure": {"cell": {"a": 6.258}, "sites": [["U", "8a", 0.0349, 0.0349, 0.0349], ["Co", "8a", 0.2968, 0.2968, 0.2968]], "relaxed_in": "r²SCAN", "before_relaxation": {"source": "a measured one from the Crystallography Open Database", "space_group": "I2_13", "cell": {"a": 6.356}, "sites": [["U", "8a", 0.0347, 0.0347, 0.0347], ["Co", "8a", 0.294, 0.294, 0.294]]}}, "notes_on_the_results": {"notes": ["The states at the Fermi level are averaged over about 0.1 eV. Its bands overlap so little that this average may be what gives it most of them, so they and the Sommerfeld coefficient are only rough.", "The formation energy is relative to α-U and ferromagnetic fcc Co (lower in r²SCAN than its usual form).", "Learned potentials relaxed some other structures of this formula and put them higher, and DFT didn't calculate them. The nearest are in space groups P2_1/c and Cmcm, and are estimated to lie about 105 and 180 meV per atom higher.", "The relaxed crystal is itself among the listed phases, one from the Materials Project, and the Materials Project or the COD lists a sample in its space group.", "No lower state came from starting with parallel or opposed spins.", "Any gap is under 0.05 eV, as the valence and conduction bands touch or nearly do. They are at most 0.01 eV apart. DFT can miss strong correlation in the 5f bands of uranium, so the real states at the Fermi level may be quite different.", "Spin–orbit coupling's change in the states at the Fermi level is so large that it may come from a sharp peak in the density of states, and is then unreliable."]}, "run_times": {"relaxation_and_ground_state": ["r²SCAN single point, 10 runs: from 14 s (8 atoms, 256 k-points, light settings) to 7.0 min (8 atoms, 256 k-points, spin-polarised, light settings) on 4 vCPUs (AMD EPYC), summing to 29 min.", "r²SCAN single point, 6 runs (16 atoms, 128 k-points, spin-polarised, light settings): 77 s to 3.5 min each on 16 vCPUs (AMD EPYC), summing to 15 min.", "r²SCAN relaxation, 2 runs (8 atoms): 49 s (7×7×7 k-mesh, 4 steps) and 58 s (6×6×6 k-mesh, 5 steps) on 4 vCPUs (AMD EPYC).", "r²SCAN single point with band energies (8 atoms, 8×8×8 k-mesh, bands at 100 k-points): 62 s on 4 vCPUs (AMD EPYC).", "r²SCAN single point with density of states (8 atoms, 6×6×6 k-mesh, 12×12×12 k-mesh for the density of states): 45 s on 4 vCPUs (AMD EPYC).", "r²SCAN+SOC single point with density of states (8 atoms, 6×6×6 k-mesh, 12×12×12 k-mesh for the density of states): 72 s on 16 vCPUs (AMD EPYC).", "Together these used 6.6 vCPU-hours."]}}